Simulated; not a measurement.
{"formula": "Mn2FeGe3", "space_group": "Cmmm", "property": "a calculation that gave no result", "of": {"calculation": "magnetocrystalline anisotropy", "settings": {"functional": "r2SCAN", "self-consistent": false}}, "method": {"name": "magnetocrystalline anisotropy, for the crystal as relaxed in r²SCAN", "program": "dft"}, "notes": ["The remaining notes are on the crystal's structure and ground state.", "r²SCAN puts the magnetic metals Cr, Fe and Co too low in energy beside many of their compounds, so one that has been made can seem unstable, most of all where that element is among its competing phases.", "r²SCAN can give a metal moments that are too large, or that the real one lacks, and can choose the wrong order."], "structure": {"cell": {"a": 5.057, "b": 8.614, "c": 4.094}, "sites": [["Mn", "4e", 0.25, 0.25, 0], ["Fe", "2a", 0, 0, 0], ["Ge", "2b", 0.5, 0, 0], ["Ge", "4j", 0, 0.1654, 0.5]], "relaxed_in": "r²SCAN", "starting_structure": "a calculated one from the Open Quantum Materials Database"}, "ground_state": {"method": "r²SCAN", "program": "dft", "energy_above_hull_meV_per_atom": 54, "magnetic_order": "ferromagnetic"}, "notes_on_the_results": {"notes": ["The anisotropy is not settled, since the spins' response to spin–orbit coupling comes out unstable. An unstable response may be the method's fault, or the calculated collinear order may be no minimum."]}, "run_times": {"this_calculation": ["r²SCAN single point with force-theorem magnetic anisotropy, stopped by an error, 3 runs (6 atoms, 512 k-points, spin-polarised): 23 to 38 s each on 16 vCPUs (AMD EPYC), summing to 88 s."]}}